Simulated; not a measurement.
{"formula": "MgCdTe2", "space_group": "P3m1", "property": "Seebeck coefficient against doping and temperature", "of": {"carriers": "electrons"}, "method": {"name": "Boltzmann equation at a constant relaxation time, on HSE06's bands with spin–orbit coupling, as our own script fitted them to its levels and r²SCAN's", "program": "The DFT code and BoltzTraP2 26.3.1", "known_error": "In our only tests with gaps over 1 eV in r²SCAN, on three oxides and TiCoSb, whose gaps reach 2.2 eV, it fell short of all 14 measured coefficients, typically by a third."}, "notes": ["BoltzTraP2 interpolated the bands from 275 k-points that symmetry leaves distinct, and misses further points near the edges by about 1 meV.", "Each mass is that of one parabolic band with as many electrons and the same conductivity or Seebeck coefficient.", "The values without an axis are for grains of all orientations side by side.", "While one sign of carrier conducts, the coefficient depends on how the relaxation time changes with energy, and not on its length. The second set of values has scattering in proportion to the density of states, which in doped crystals missed measurements by more, nearly always falling short, and sometimes had the wrong sign.", "The highest power factor is sought among the dopings of 10¹⁷ to 10²¹ per cm³ that give the coefficient the carriers' own sign, and leave the Fermi level within 0.5 eV of the gap.", "Doping only moves the Fermi level in the static crystal's bands, which is crude at 10²¹ per cm³. Phonon drag and polarons are left out, and whether the crystal can be so doped or so heated isn't calculated.", "The remaining notes are on the crystal's structure and ground state.", "The gap in r²SCAN+rVV10 is typically 20 to 30% too narrow, by our tests.", "With spin–orbit coupling a gap in r²SCAN+rVV10 is usually too narrow, so it needn't be nearer the real one than the gap without."], "caution": "The crystal's structure or ground state is in some doubt; see the notes after the results.", "values": {"net_doping_per_cm3": [1e+18, 1e+19, 1e+20, 1e+21], "seebeck_coefficient_microvolt_per_K": {"300 K": [-500, -305, -131, -28], "600 K": [-590, -392, -202, -57], "900 K": [-639, -441, -247, -83]}, "seebeck_coefficient_with_scattering_by_density_of_states_microvolt_per_K": {"300 K": [-425, -238, -99, -14], "600 K": [-540, -344, -165, -30], "900 K": [-595, -397, -207, -49]}, "seebeck_coefficient_by_axis_microvolt_per_K": {"a": {"300 K": [-504, -309, -133, -29], "600 K": [-592, -395, -203, -59], "900 K": [-641, -443, -248, -86]}, "c": {"300 K": [-487, -293, -124, -26], "600 K": [-582, -384, -196, -50], "900 K": [-631, -433, -239, -72]}}, "conductivity_over_relaxation_time_1e18_per_ohm_m_s": {"300 K": [0.09, 0.9, 8.6, 77], "600 K": [0.086, 0.85, 8.4, 76], "900 K": [0.083, 0.83, 8.2, 74]}, "conductivity_over_relaxation_time_by_axis_1e18_per_ohm_m_s": {"a": {"300 K": [0.1, 1.0, 10, 91], "600 K": [0.1, 0.99, 9.9, 90], "900 K": [0.097, 0.97, 9.6, 89]}, "c": {"300 K": [0.066, 0.65, 5.8, 48], "600 K": [0.058, 0.57, 5.5, 46], "900 K": [0.054, 0.54, 5.2, 44]}}, "undoped_seebeck_coefficient_microvolt_per_K": {"900 K": -493}, "undoped_seebeck_coefficient_with_scattering_by_density_of_states_microvolt_per_K": {"900 K": -618}, "undoped_seebeck_coefficient_by_axis_microvolt_per_K": {"a": {"900 K": -614}, "c": {"900 K": -172}}, "undoped_conductivity_over_relaxation_time_1e18_per_ohm_m_s": {"900 K": 0.0011}, "undoped_conductivity_over_relaxation_time_by_axis_1e18_per_ohm_m_s": {"a": {"900 K": 0.0012}, "c": {"900 K": 0.00088}}, "undoped_carriers_of_each_sign_per_cm3": {"900 K": 9700000000000000.0}, "fermi_level_above_the_conduction_band_bottom_eV": {"300 K": [-0.08, -0.02, 0.07, 0.34], "600 K": [-0.22, -0.1, 0.04, 0.34], "900 K": [-0.38, -0.2, -0.01, 0.32]}, "conductivity_mass_in_electron_masses": {"300 K": [0.31, 0.31, 0.33, 0.37], "600 K": [0.33, 0.33, 0.34, 0.37], "900 K": [0.34, 0.34, 0.35, 0.38]}, "seebeck_mass_in_electron_masses": {"300 K": [1.0, 1.1, 1.1, 0.95], "600 K": [1.1, 1.1, 1.1, 0.96], "900 K": [1.0, 1.0, 1.0, 0.97]}, "highest_power_factor_over_relaxation_time_1e10_W_per_m_K2_s": {"300 K": 15, "600 K": 37, "900 K": 62}, "doping_at_that_power_factor_per_cm3": {"300 K": 9e+19, "600 K": 2e+20, "900 K": 3e+20}, "seebeck_coefficient_at_that_power_factor_microvolt_per_K": {"300 K": -139, "600 K": -149, "900 K": -151}, "gap_of_these_bands_eV": 1.52}, "structure": {"cell": {"a": 4.405, "c": 7.344}, "sites": [["Mg", "1a", 0, 0, 0], ["Cd", "1b", "1/3", "2/3", 0.4666], ["Te", "1b", "1/3", "2/3", 0.841], ["Te", "1c", "2/3", "1/3", 0.2866]], "relaxed_in": "r²SCAN+rVV10", "starting_structure": "a calculated one from the Alexandria database"}, "ground_state": {"method": "r²SCAN+rVV10", "program": "dft", "energy_above_hull_meV_per_atom": 77, "magnetic_order": "none"}, "notes_on_the_results": {"notes": ["The bands are r²SCAN's, corrected by a fit to HSE06's own levels at 44 k-points. Near the edges the fit misses a point that is left out of it by about 2 meV, on average.", "The bands have a gap of 1.52 eV, against a gap of 1.29 eV in r²SCAN with spin–orbit coupling.", "Within 0.3 eV of their bottom, the conduction bands have minima at a point near k = (0.46, 0, 0.35) (6 valleys, in one spin–orbit branch), at a point near k = (0.45, 0, 0.37) (6 valleys, in one spin–orbit branch, 0.02 eV higher) and at Γ (one valley, 0.08 eV higher). Here k is in the reciprocal axes of the conventional cell. Valleys with a barrier of under 15 meV between them count as one. Where the coupling parts the spins, a valley that is named for a point may lie beside it.", "The undoped values hang on the gap, and the coefficient above all on the assumption that electrons and holes have the same relaxation time. At 900 K they hold only for a perfect crystal, since a real one's defects can outnumber so few carriers. At 300 and 600 K the gap is too wide for the sums to give them.", "The remaining notes are on the crystal's structure and ground state.", "Another structure of this formula, one from the Materials Project in space group R3m, lies 75 meV per atom below the crystal."]}, "run_times": {"this_property": ["r²SCAN single point, 2 runs (4 atoms): 7 s (75 k-points) and 10 s (375 k-points) on 4 vCPUs (AMD EPYC).", "r²SCAN single point with band energies, 3 runs (4 atoms, 75 k-points): from 7 s (bands at 31 k-points) to 13 s (bands at 69 k-points) on 4 vCPUs (AMD EPYC), summing to 29 s.", "r²SCAN+SOC single point with band energies, 5 runs (4 atoms, 75 k-points): from 16 s (bands at 3 k-points) to 34 s (bands at 44 k-points) on 4 vCPUs (Intel Xeon), summing to 2.1 min.", "r²SCAN+SOC single point with band energies, 2 runs (4 atoms, 75 k-points): 12 s (bands at 119 k-points) and 15 s (bands at 129 k-points) on 16 vCPUs (Intel Xeon).", "Gaussian-process model of a hybrid's correction to the bands, 3 runs: 1 s each on 4 vCPUs (AMD EPYC), summing to 3 s.", "HSE06+SOC single point with band energies, 2 runs (4 atoms, 75 k-points, light settings): 73 s (bands at 14 k-points) and 3.8 min (bands at 18 k-points) on 16 vCPUs (Intel Xeon).", "BoltzTraP2, band interpolation and Boltzmann transport (4 atoms, 10 bands, 275 irreducible k-points): 24 s on 4 vCPUs (AMD EPYC).", "BoltzTraP2, band interpolation and search for valleys (4 atoms, 10 bands, 275 irreducible k-points): 21 s on 4 vCPUs (AMD EPYC).", "Together these used 1.7 vCPU-hours."]}}